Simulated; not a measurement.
{"material": "amorphous SiO₂/largely crystalline HfO₂ with an oxide layer of 75% Ga and 25% W", "family": "dipole layers between amorphous silica and largely crystalline hafnia", "design": {"dopant": "W", "codopant": "Ga", "share": 75}, "added_cations_1e14_per_cm2": {"Ga": 5.44, "W": 1.81}, "method": "Learned potentials made this structure. NEP89 quenched the two films, and PET-MAD relaxed them, and then, with every mass set to 25 u, melted the middle of the stack at 5000 K, held it at 3200 K for 4.5 ps, cooled it to 1400 K in 9 ps and then to 100 K, and relaxed it. r²SCAN at 500 eV (PAW, Γ point, dipole correction) then relaxed it for up to 12 steps, towards 0.12 eV/Å. Atoms tagged 0 stayed where the potentials put them, and those tagged 2 moved as one body. The undoped stacks' and crystalline oxides' values were calculated beforehand in the DFT code, with the same PAW files. A threshold shift is the vacuum step of a blank, which is the same stack with a layer of HfO₂, less this stack's.", "check_against_measurements": "This method missed its check: for six elements, differences between mean shifts were 0.32 V off, where 0.25 was allowed and predicting no change gives 0.44. That supports a large change's direction, and not its size. The other quantities are unchecked. No measured shift was compared for Ga. No measured shift was compared for W.", "limits": "There is no silicon channel, gate metal or fixed charge, and the layer was put at the interface by hand. The potentials have no explicit long-range electrostatics. PET-MAD's energies favour large dipoles more than r²SCAN's do, so it probably exaggerates differences between layers. The slab's free faces can set its gap. The melt's height is fixed by an assumed volume for each oxide, which the added thickness mostly repeats.", "note": "This is one small glass. Its step scatters from glass to glass by 0.6 to 1.2 V, depending on the layer, so only the mean of many is a prediction. A state's shares are as the DFT code divides it among the atoms, and another division would give other shares.", "zero_of_the_shifts": "The blank only adds HfO₂ to HfO₂, which should shift nothing, yet its vacuum step lies 0.26 ± 0.05 V from that of the stack with no layer, for an unknown cause. So the zero of these shifts is unsure by about that much, and those from the blank were mostly more negative than the measured ones.", "threshold_shift_of_all_cells_V": {"mean": 0.185, "standard_error": 0.071, "cells": 127, "mean_from_the_stack_with_no_layer": 0.453}, "r2SCAN": {"vacuum_step_hafnia_less_silica_eV": -0.139, "slab_gap_eV": 2.362, "highest_filled_state_shares": {"O": 0.96, "Si": 0.0, "Hf": 0.04, "Ga": 0.0, "W": 0.0}, "lowest_empty_state_shares": {"O": 0.39, "Si": 0.01, "Hf": 0.04, "Ga": 0.02, "W": 0.54}, "threshold_shift_V": -1.557, "largest_force_left_eV_per_angstrom": 0.108, "dopants": {"Ga": {"effective_coordination_number": 3.87, "oxygen_bond_angstrom": 1.858, "share_of_its_oxygens_on_Si": 0.24, "share_of_its_oxygens_on_Hf": 0.84}, "W": {"effective_coordination_number": 4.76, "oxygen_bond_angstrom": 1.841, "share_of_its_oxygens_on_Si": 0.3, "share_of_its_oxygens_on_Hf": 0.6}}, "Si_O_Si_bridges": 43, "oxygens_on_one_Si": 10, "O_O_bonds": 0}, "structure_from_the_learned_potentials": {"cell_angstrom": [10.5, 10.5, 29.0], "elements": "O O O O O Si Si O O O O O O O Si O O Si O O O Si Si Si Si O O Si O O O Si O Si O O O O O O O Si O O O Si O Si O O Si Si O O Si O Si O O Si Si O O O Si O Si O O Si O Si O O O O Hf Hf O Hf Hf O O O O O O O O Hf O O Hf Hf O Hf O Hf Hf O O O Hf O Hf Hf O Hf O Hf O O O O Hf O Hf Hf O Hf O Hf O Hf O O O O O O O O O O O O O O O Hf Hf Hf O O Ga O O O Ga O O O O W O O Ga O W Ga O O O Ga Ga O O", "tags": "00010000110000011110000101110100111110010010011010111110110100111001111021121221221111122221212221111121122211212212122211121112221211222121211211111111111111111111111", "positions_angstrom": [[8.595, 2.858, 5.164], [7.49, 2.323, 7.474], [4.572, 2.184, 7.758], [2.434, 6.209, 12.602], [8.938, 7.068, 8.415], [7.246, 3.088, 6.065], [4.482, 1.883, 6.169], [7.182, 4.684, 6.348], [7.074, 1.369, 16.085], [4.941, 0.153, 9.239], [0.291, 10.341, 7.828], [3.583, 8.041, 5.712], [9.866, 8.601, 6.122], [5.073, 6.066, 6.276], [10.054, 2.414, 5.766], [8.825, 5.701, 10.367], [0.665, 4.858, 11.507], [4.819, 1.755, 9.304], [3.736, 2.046, 10.508], [5.875, 2.416, 5.485], [7.478, 7.368, 6.314], [3.532, 6.531, 6.316], [8.811, 2.454, 8.396], [5.797, 8.153, 11.094], [6.568, 6.095, 6.851], [8.454, 3.388, 9.687], [2.732, 9.826, 10.52], [3.654, 2.167, 12.132], [2.935, 6.519, 7.837], [3.034, 4.948, 10.17], [10.207, 0.818, 5.428], [3.209, 9.513, 6.3], [6.862, 4.126, 11.767], [10.04, 8.966, 11.621], [0.807, 9.699, 12.268], [2.858, 3.563, 12.398], [9.057, 1.124, 9.294], [2.65, 5.409, 5.502], [6.499, 6.269, 8.472], [6.094, 2.543, 9.806], [4.184, 0.282, 5.924], [2.167, 3.931, 6.043], [0.865, 5.962, 9.252], [8.343, 9.506, 7.941], [10.048, 2.59, 7.376], [7.8, 6.586, 9.447], [7.668, 1.511, 11.579], [9.527, 10.202, 8.838], [5.298, 7.063, 12.2], [0.786, 3.398, 5.34], [2.328, 4.875, 11.656], [2.411, 9.902, 12.119], [9.94, 9.242, 10.049], [4.676, 8.212, 9.917], [10.398, 5.959, 10.55], [2.064, 4.099, 7.678], [3.832, 9.484, 9.366], [3.224, 8.861, 13.012], [1.741, 9.798, 5.704], [7.349, 7.159, 14.885], [8.673, 8.107, 7.146], [3.147, 9.31, 7.902], [10.399, 7.291, 11.658], [6.163, 9.654, 11.633], [7.373, 0.058, 12.254], [3.262, 2.797, 5.639], [2.335, 5.307, 8.748], [7.212, 7.628, 10.508], [8.509, 8.224, 15.305], [7.299, 2.927, 10.797], [7.694, 6.326, 13.567], [0.245, 10.005, 6.238], [3.941, 2.673, 23.769], [5.336, 2.614, 20.104], [5.83, 3.441, 15.313], [1.5, 2.672, 23.83], [9.017, 1.815, 16.845], [2.649, 4.422, 23.404], [9.149, 7.921, 21.815], [3.955, 4.415, 15.789], [0.06, 6.171, 22.305], [9.19, 9.676, 23.766], [1.303, 5.212, 17.421], [2.666, 5.99, 15.223], [4.319, 5.97, 17.318], [7.684, 9.851, 20.027], [10.435, 9.716, 20.098], [9.189, 2.676, 23.768], [6.748, 2.674, 23.823], [2.648, 0.921, 23.403], [6.429, 0.924, 22.005], [0.36, 7.783, 14.397], [7.895, 4.423, 23.397], [0.745, 4.067, 19.347], [1.499, 9.67, 23.828], [0.062, 2.673, 22.3], [9.152, 0.93, 21.812], [2.063, 1.222, 15.461], [3.302, 1.557, 18.879], [2.166, 1.194, 17.314], [4.157, 3.458, 17.527], [1.085, 9.97, 15.196], [2.648, 7.92, 23.406], [4.318, 0.945, 15.336], [0.447, 4.002, 15.906], [5.31, 6.174, 22.295], [6.425, 4.424, 22.006], [7.896, 7.922, 23.398], [2.661, 10.42, 19.699], [2.432, 6.909, 17.137], [3.901, 0.924, 21.818], [8.68, 3.609, 15.894], [6.749, 6.174, 23.821], [3.942, 9.676, 23.775], [6.879, 7.998, 19.696], [3.9, 7.928, 21.818], [10.46, 7.836, 19.376], [7.898, 0.924, 23.395], [1.177, 0.922, 22.014], [0.064, 9.671, 22.299], [2.418, 7.676, 19.001], [5.037, 4.432, 19.125], [5.018, 0.778, 18.201], [5.311, 2.673, 22.296], [5.232, 9.475, 20.218], [5.559, 6.256, 20.08], [2.545, 3.395, 19.521], [1.175, 4.424, 22.018], [1.501, 6.171, 23.836], [3.944, 6.174, 23.772], [8.187, 1.459, 18.699], [6.749, 9.674, 23.823], [6.703, 4.261, 18.203], [0.306, 6.006, 20.101], [9.146, 4.429, 21.813], [3.897, 4.427, 21.816], [9.19, 6.173, 23.777], [10.42, 2.442, 20.205], [1.177, 7.918, 22.017], [6.343, 0.804, 19.556], [5.31, 9.674, 22.3], [3.894, 7.257, 14.032], [6.091, 8.383, 17.981], [6.426, 7.924, 22.006], [9.399, 0.778, 19.961], [5.001, 2.163, 13.033], [8.707, 9.582, 12.324], [2.701, 0.936, 12.703], [5.313, 7.538, 16.677], [10.296, 3.176, 17.768], [4.86, 5.388, 14.065], [2.372, 3.275, 15.301], [6.862, 0.425, 13.753], [10.242, 8.876, 15.76], [7.007, 6.202, 16.176], [5.855, 7.893, 14.835], [0.678, 6.33, 13.38], [0.169, 1.978, 15.489], [5.843, 1.617, 14.793], [7.196, 4.414, 16.495], [10.498, 5.014, 14.33], [8.652, 7.45, 18.942], [0.449, 7.986, 17.208], [3.444, 8.843, 20.018], [6.257, 5.471, 12.82], [3.61, 8.158, 15.983], [9.432, 10.292, 16.581]]}, "structure_after_r2SCAN": {"cell_angstrom": [10.5, 10.5, 29.0], "elements": "O O O O O Si Si O O O O O O O Si O O Si O O O Si Si Si Si O O Si O O O Si O Si O O O O O O O Si O O O Si O Si O O Si Si O O Si O Si O O Si Si O O O Si O Si O O Si O Si O O O O Hf Hf O Hf Hf O O O O O O O O Hf O O Hf Hf O Hf O Hf Hf O O O Hf O Hf Hf O Hf O Hf O O O O Hf O Hf Hf O Hf O Hf O Hf O O O O O O O O O O O O O O O Hf Hf Hf O O Ga O O O Ga O O O O W O O Ga O W Ga O O O Ga Ga O O", "tags": "00010000110000011110000101110100111110010010011010111110110100111001111021121221221111122221212221111121122211212212122211121112221211222121211211111111111111111111111", "positions_angstrom": [[8.595, 2.858, 5.164], [7.49, 2.323, 7.474], [4.572, 2.184, 7.758], [2.564, 6.164, 12.485], [8.938, 7.068, 8.415], [7.246, 3.088, 6.065], [4.482, 1.883, 6.169], [7.182, 4.684, 6.348], [7.136, 1.262, 16.07], [4.98, 0.123, 9.193], [0.291, 10.341, 7.828], [3.583, 8.041, 5.712], [9.866, 8.601, 6.122], [5.073, 6.066, 6.276], [10.054, 2.414, 5.766], [8.848, 5.669, 10.355], [0.717, 4.78, 11.459], [4.853, 1.722, 9.288], [3.771, 1.998, 10.486], [5.875, 2.416, 5.485], [7.478, 7.368, 6.314], [3.532, 6.531, 6.316], [8.811, 2.454, 8.396], [5.851, 8.158, 11.049], [6.568, 6.095, 6.851], [8.481, 3.385, 9.681], [2.763, 9.828, 10.495], [3.696, 2.121, 12.109], [2.935, 6.519, 7.837], [3.092, 4.895, 10.113], [10.207, 0.818, 5.428], [3.209, 9.513, 6.3], [6.877, 4.073, 11.728], [10.102, 8.905, 11.586], [0.856, 9.651, 12.262], [2.91, 3.524, 12.354], [9.034, 1.119, 9.273], [2.65, 5.409, 5.502], [6.499, 6.269, 8.472], [6.146, 2.475, 9.788], [4.184, 0.282, 5.924], [2.167, 3.931, 6.043], [0.884, 5.948, 9.262], [8.343, 9.506, 7.941], [10.048, 2.59, 7.376], [7.827, 6.558, 9.447], [7.743, 1.479, 11.561], [9.527, 10.202, 8.838], [5.39, 7.047, 12.148], [0.786, 3.398, 5.34], [2.36, 4.818, 11.582], [2.446, 9.87, 12.092], [9.992, 9.288, 10.037], [4.7, 8.202, 9.902], [10.428, 5.942, 10.594], [2.064, 4.099, 7.678], [3.858, 9.472, 9.352], [3.324, 8.846, 12.95], [1.741, 9.798, 5.704], [7.513, 7.069, 14.772], [8.673, 8.107, 7.146], [3.147, 9.31, 7.902], [10.432, 7.299, 11.537], [6.21, 9.657, 11.591], [7.458, 0.014, 12.207], [3.262, 2.797, 5.639], [2.335, 5.307, 8.748], [7.262, 7.652, 10.46], [8.655, 8.109, 15.261], [7.341, 2.879, 10.781], [7.819, 6.29, 13.416], [0.245, 10.005, 6.238], [4.23, 2.331, 23.583], [5.567, 2.273, 19.922], [5.978, 3.356, 15.148], [1.789, 2.33, 23.643], [9.124, 1.653, 16.761], [2.938, 4.08, 23.218], [9.438, 7.58, 21.629], [4.086, 4.26, 15.667], [0.35, 5.829, 22.119], [9.479, 9.335, 23.579], [1.59, 4.964, 17.283], [2.675, 5.954, 15.014], [4.449, 5.795, 17.089], [7.937, 9.508, 19.814], [10.678, 9.4, 19.916], [9.478, 2.334, 23.582], [7.037, 2.332, 23.636], [2.937, 0.58, 23.217], [6.718, 0.582, 21.818], [0.485, 7.66, 14.334], [8.184, 4.082, 23.21], [1.014, 3.779, 19.227], [1.788, 9.328, 23.642], [0.351, 2.332, 22.113], [9.441, 0.588, 21.625], [2.204, 1.075, 15.351], [3.523, 1.243, 18.764], [2.335, 1.069, 17.209], [4.386, 3.243, 17.323], [1.255, 9.812, 15.185], [2.937, 7.579, 23.219], [4.426, 0.817, 15.261], [0.561, 3.786, 15.848], [5.6, 5.832, 22.109], [6.714, 4.082, 21.819], [8.185, 7.581, 23.211], [2.882, 10.089, 19.521], [2.576, 6.743, 17.046], [4.19, 0.582, 21.631], [8.801, 3.411, 15.765], [7.038, 5.832, 23.635], [4.231, 9.334, 23.589], [7.092, 7.656, 19.516], [4.189, 7.586, 21.632], [10.602, 7.504, 19.283], [8.187, 0.582, 23.209], [1.466, 0.581, 21.827], [0.353, 9.33, 22.112], [2.638, 7.364, 18.915], [5.185, 4.105, 19.018], [5.201, 0.47, 18.046], [5.6, 2.332, 22.11], [5.467, 9.148, 20.045], [5.762, 5.945, 19.912], [2.868, 3.171, 19.34], [1.464, 4.082, 21.832], [1.79, 5.829, 23.65], [4.233, 5.832, 23.586], [8.39, 1.219, 18.622], [7.038, 9.333, 23.637], [6.859, 4.039, 18.062], [0.554, 5.678, 19.945], [9.435, 4.088, 21.626], [4.186, 4.086, 21.629], [9.479, 5.831, 23.59], [10.767, 2.077, 20.008], [1.466, 7.576, 21.83], [6.562, 0.456, 19.378], [5.599, 9.333, 22.113], [4.059, 7.246, 13.914], [6.331, 8.139, 17.825], [6.716, 7.583, 21.82], [9.64, 0.444, 19.781], [5.051, 2.068, 12.985], [8.764, 9.53, 12.293], [2.725, 0.902, 12.696], [5.473, 7.365, 16.532], [10.391, 3.043, 17.686], [4.95, 5.346, 13.994], [2.48, 3.145, 15.183], [6.986, 0.354, 13.723], [10.397, 8.724, 15.717], [7.159, 6.052, 16.012], [6.023, 7.821, 14.728], [1.177, 6.093, 13.777], [0.296, 1.79, 15.426], [5.949, 1.518, 14.744], [7.352, 4.278, 16.372], [10.558, 4.864, 14.33], [8.838, 7.048, 18.786], [0.603, 7.779, 17.142], [3.675, 8.53, 19.89], [6.353, 5.433, 12.77], [3.771, 8.004, 15.895], [9.586, 10.144, 16.538]]}, "run_times": ["melt and quench of 2 cells with the learned potential PET-MAD, 64 runs (167 atoms): 2,090 to 6,713 s each on 4 vCPUs (AMD EPYC, Intel Xeon).", "r²SCAN relaxation, 127 runs (167 atoms): 114 to 1,337 s each on 16 vCPUs (AMD EPYC, Intel Xeon).", "HSE06 single point, 4 runs (167 atoms): 432 to 1,443 s each on 16 vCPUs (AMD EPYC, Intel Xeon)."]}